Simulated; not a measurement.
{"formula": "AgScP2S6", "space_group": "P-31c", "property": "relaxed structure and formation energy", "method": {"name": "r²SCAN+rVV10", "program": "dft", "known_error": "On layered crystals in our tests, it missed measured formation enthalpies by 0.08 eV per atom and volumes by 1.9% on average. Its competing phases and elements may have used any of our builds. Put on one zero, their energies agreed within 0.13 meV per atom in nine of ten, but about one magnetic run in fifty ended in another state."}, "notes": ["A learned potential took the relaxation's first steps, and DFT finished it. No distortion of lower symmetry was looked for, except any that an order of spins or orbitals brings, so the crystal may be unstable against one.", "The hull is built from a list of measured and predicted phases of these elements, in the same method. Most of those were relaxed by a learned potential and then loosely by DFT, which in a few left the potential's cell as it was.", "In our tests the cohesive energies of 22 transition metals missed by 0.4 eV per atom on average, and a compound carries its elements' errors in proportion.", "Through its 6 S, Ag shares edges with 3 Sc, and corners with 6 P. Through its 6 S, Sc shares edges with 3 Ag, and corners with 6 P. Through its 3 S, P shares corners with 3 Ag and 3 Sc.", "Our list of phases has no other structure of this formula, so none was compared.", "r²SCAN+rVV10 puts Cu's and Ag's filled d levels too high, so such a compound's gap is typically 0.6 to 1.1 eV too narrow, and can close."], "values": {"formation_energy_eV_per_atom": -0.791, "energy_above_hull_meV_per_atom": 0, "cohesive_energy_eV_per_atom": 4.08, "band_gap_eV": 2.15, "gap_is_direct": false, "least_direct_gap_eV": 2.17, "density_g_per_cm3": 3.18, "volume_Å3_per_atom": 21.24, "magnetic_order": "none", "dimensions_of_bonding": 2, "is_polar": false, "nearest_neighbours_Å": {"P–S": 2.03, "Sc–S": 2.6, "Ag–S": 2.78}, "neighbours": {"Ag": "6 S at 2.78 Å [AgS₆ octahedron]", "Sc": "6 S at 2.60 Å [ScS₆ octahedron, angles 83 to 102°]", "P": "3 S at 2.03 Å and 1 P at 2.21 Å", "S": "1 P at 2.03 Å, 1 Sc at 2.60 Å and 1 Ag at 2.78 Å"}, "shortest_distances_of_other_pairs_Å": {"Ag–Sc": 3.56}, "lowest_mixture_of_other_formulas": [{"formula": "ScPS4", "space_group": "P-1", "share_of_atoms": 0.6, "formation_energy_eV_per_atom": -1.094, "structure_is_from": "the Materials Project"}, {"formula": "Ag2PS3", "space_group": "P2_12_12_1", "share_of_atoms": 0.3, "formation_energy_eV_per_atom": -0.262, "structure_is_from": "the Materials Project"}, {"formula": "PS", "space_group": "P2_1/c", "share_of_atoms": 0.1, "formation_energy_eV_per_atom": -0.182, "structure_is_by_analogy": true}], "energy_above_that_mixture_meV_per_atom": -38}, "measured": ["Measured at an unlisted temperature: a = 6.174 Å and c = 12.897 Å (Lee et al., Inorganic Chemistry, 1988; COD 4331401). The relaxed volume is 0.2% smaller. In the measured cell, the relaxed fractional coordinates put every atom within 0.02 Å of its measured place.", "Measured: volume 21.28 Å³/atom (diffraction)."], "structure": {"cell": {"a": 6.163, "c": 12.914}, "sites": [["Ag", "2c", "1/3", "2/3", 0.25], ["Sc", "2a", 0, 0, 0.25], ["P", "4f", "1/3", "2/3", 0.6644], ["S", "12i", 0.0303, 0.3383, 0.6209]], "relaxed_in": "r²SCAN+rVV10", "before_relaxation": {"source": "a measured one from the Crystallography Open Database", "space_group": "P-31c", "cell": {"a": 6.174, "c": 12.897}, "sites": [["Ag", "2c", "1/3", "2/3", 0.25], ["Sc", "2a", 0, 0, 0.25], ["P", "4f", "1/3", "2/3", 0.6646], ["S", "12i", 0.0324, 0.3378, 0.6211]]}}, "notes_on_the_results": {"notes": ["The strongest bonds, judged by their lengths, form layers, and the shortest contact between those is S–S at 3.71 Å.", "The formation energy is relative to fcc Ag, hcp Sc (ferromagnetic in r²SCAN+rVV10, unlike the real metal; the moments lower that metal by about 40 meV per Sc atom), black P (measured enthalpies usually start from red P or else from white P, which lies higher) and orthorhombic S₈.", "The PS in the mixture lies 24 meV per atom below a measured form, which is in space group C2/c (COD 2106562).", "No moments survive from a start with parallel spins.", "The band gap is indirect, from a point near k = (0.23, 0.23, 0.14) to a point near k = (0.39, 0.22, 0.16). At their nearest, the two edges' k-points lie 0.19 Å⁻¹ apart. The least direct gap lies at a point near k = (0.26, 0.26, 0.1). Here k is in the reciprocal axes of the conventional cell."]}, "run_times": {"relaxation_and_ground_state": ["r²SCAN+rVV10 single point (20 atoms, 32 k-points, spin-polarised): 17 s on 4 vCPUs (AMD EPYC).", "r²SCAN+rVV10 relaxation, 2 runs (20 atoms): 7 s (108 k-points, 2 steps) and 12 s (32 k-points, 8 steps) on 16 vCPUs (AMD EPYC).", "r²SCAN+rVV10 single point with band energies, 3 runs (20 atoms, 32 k-points): from 6 s (bands at 26 k-points) to 9 s (bands at 39 k-points) on 16 vCPUs (AMD EPYC), summing to 24 s.", "Together these used 13 vCPU-minutes."]}}